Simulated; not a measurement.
{"what": "the Al 2p, N 1s and O 1s XPS lines at a defect", "defect": "Al in place of Ti", "place": "2.0 Å from the electrode's outer plane at interface 1", "stack": "amorphous Al₂O₃ between TiN(001) electrodes with 5.2 more O per nm²", "model": "The clean cell has 312 atoms and an area of 116 Å², with sides of 10.8 and 10.8 Å. It repeats the electrode and the oxide with no vacuum, so it's a shorted capacitor with two interfaces, whose outer planes of metal are 18.9 Å apart. The electrode is 5 atomic planes of rock-salt TiN(001). It has r²SCAN's lattice. The oxide has 6 O atoms beyond its formula for each interface. So thin a glass lies partly in layers along the electrodes. The learned potential PET-MAD melted the oxide and cooled it over 19 ps to its bulk's density, with springs that kept the electrode whole and the layers from mixing. r²SCAN took the lowest of 3 such stacks, tried 14 local disturbances on it (none of the last round lowered it by over 0.06 eV), and relaxed its atoms and period. It is one model, and a real interface has many structures. A barrier comes from a straight line through the oxide's inner potentials, extended towards the metal, though in a glass they can bend. ", "method": "XPS binding energies by ΔSCF in VASP 6.6.1, with plane waves to 420 eV and PAW potentials, in the meta-GGA r²SCAN, the meta-GGA LAK and the GGA PBEsol, each self-consistent. A binding energy is the total energy with one core electron taken from one atom, less the ground state's, with the atoms held. The valence electrons relax about the hole. The hole is spherical and has no spin, and the other core electrons are frozen, so there are no multiplets, spin–orbit splittings, satellites or widths. The structures were relaxed beforehand in our DFT code's r²SCAN. The runs have the one k-point (¼, ¼, 0), 0.2 eV of Gaussian smearing and no spin. The electron goes to the Fermi level, so the cell stays neutral. The hole's periodic images are removed by this study's own model of a Gaussian charge between grounded plates, with the oxide's calculated optical permittivity. The metal's electrons screen the hole, partly on its own atom, whose gain is counted in the bands within about 1 eV of the Fermi level. Holes are made only in the metal and within about 5.5 Å of it, since in so small a cell a further one and its images can pull the oxide's conduction band down to the Fermi level. The defect has the lowest form that a search found near its site, from starts that were built by rule or proposed by learned potentials. It's named as it was built, and its bonds show what it became. Only a few of the added and near atoms have a hole. Most near ones were picked for a bond to an added atom or for the largest change of their potential in our DFT code, so they aren't typical. The Fermi level sets its charge. Its own images are removed by that model too, with the static permittivity and a charge that is fitted to the far atoms' levels. The PAW files are Al_GW, N, O and Ti_sv. Where mixing didn't settle, a run went on by direct minimisation, and any error from FEXCP is that first try's.", "known_errors": "Against measurements, this study's HSE06 values (r²SCAN's at metals) were off on average by 0.32 eV (28.4%) in 55 shifts of atoms at interfaces or defects (with the right sign in 50 of the 51 of 0.3 eV or more), 0.33 eV (12.1%) in 16 shifts between layers (with the right sign in 16 of the 16 of 0.3 eV or more) and 0.42 eV (42% of a typical shift of 1 eV) in 38 lines counted from another element's or from a metal's Fermi level. Our marks are 25% with nine right signs in ten for each of the first two groups, and 0.5 eV for the third. By those, the first misses. Without GeO₂'s values, whose miss led us to change Ge's PAW file, the first group was 0.29 eV (26.6%) off, and the first misses. 49 more measured values have no calculated one. A measured peak's assignment to a bonding is itself often inferred, and some were measured on another shell, as Ga's and Ge's 3d. Of the shifts in the first two groups, O's 12 were 0.50 eV (32.1%) off. As a test of the frozen core, HSE06's shifts between gas molecules were set against all-electron ΔSCF in PySCF: Al 2p was, on average over 2 shifts, 0.15 eV (12%) off; N 1s was, on average over 5 shifts, 0.07 eV (2%) off; O 1s was, on average over 15 shifts, 0.02 eV (1%) off. The oxide's binding energies include this model's interface dipole, and are probably too high: against 18 measurements, such stacks' barriers for electrons in our DFT code's HSE06 were 0.8 eV off on average (25%) with oxidised interfaces and 1.3 eV (42%) with stoichiometric ones, mostly too low. In r²SCAN, in two stacks on Ru, a 4 × 4 mesh of k-points lowered the metal's line by 0.12 to 0.13 eV, which can be most of a metal atom's shift, and six of the oxide's by up to 0.06 eV (6% of a shift of 1 eV). In four stacks, twice the area moved eight of the oxide's lines by −0.07 to +0.12 eV. It raised most those whose hole draws part of an electron into the oxide, as happens where the barrier is low. ", "notes": ["With the defect, Al313 lies 2.7 Å from the site of Ti123, on which it was put; 19 bonds beyond the defect's own atoms have formed or broken, so the changes include a rearrangement of the stack."], "conventions": "A shift is positive where the binding energy is higher, and counts from a layer's mean line in the clean stack: Al 2p and O 1s from that of the amorphous Al₂O₃ and N 1s from that of the electrode. A mean line is that of the layer's regular inner atoms, with their mean initial state and the mean screening of up to three of them. In the oxide they are those 3 to 5.5 Å from the metal, which screens them more than it would a thick film, and so unevenly that this zero is uncertain by a few tenths of an eV. A shift's initial-state part is that of the core's Kohn–Sham level in the ground state, and its final-state part is the rest, which comes from how the hole is screened. Each binding energy is calculated as a difference from the same line in a gas, and put on an absolute scale by the measured Al 2p at 79.33 eV in Al(C₅H₇O₂)₃ (as given in Schaaf, Lawrence Berkeley Laboratory preprint LBL-4176, 1975, on an old scale that is probably about 0.2 eV low), N 1s at 405.56 eV in NH₃ (as given in Huang, J. Chem. Theory Comput., 20, 7990, 2024) and O 1s at 539.9 eV in H₂O (as given in Huang, J. Chem. Theory Comput., 20, 7990, 2024). A shift uses no measured value. Bader charges are our DFT code's, in r²SCAN, without the hole. Atoms keep their numbers in the clean stack. A depth counts from the plane that divides two layers, which an interface's own atoms can lie on either side of. Added atoms follow the last. A change is an atom's binding energy with the defect, less its own in the clean stack. Places in Å count from the defect's centre, with z across the layers.", "mean_lines_of_the_clean_stack": [{"line": "N 1s", "layer": "electrode", "inner_atoms": 13, "of_which_a_hole_counts_in_the_mean": 1, "shift_eV": "the zero", "N 1s binding energy from the Fermi level, eV": {"r²SCAN": 397.29, "LAK": 397.24, "PBEsol": 397.5}, "standard_deviation_of_their_initial_state_shifts_in_PBEsol_eV": 0.02}, {"line": "Al 2p", "layer": "amorphous Al₂O₃", "inner_atoms": 20, "of_which_a_hole_counts_in_the_mean": 3, "shift_eV": "the zero", "Al 2p binding energy from the Fermi level, eV": {"r²SCAN": 74.41, "LAK": 74.45, "PBEsol": 74.41}, "standard_deviation_of_their_initial_state_shifts_in_PBEsol_eV": 0.33, "part of the line that is screening by the other layers, in the continuum model, eV": -0.52}, {"line": "O 1s", "layer": "amorphous Al₂O₃", "inner_atoms": 29, "of_which_a_hole_counts_in_the_mean": 3, "shift_eV": "the zero", "O 1s binding energy from the Fermi level, eV": {"r²SCAN": 530.75, "LAK": 530.79, "PBEsol": 530.82}, "standard_deviation_of_their_initial_state_shifts_in_PBEsol_eV": 0.58, "part of the line that is screening by the other layers, in the continuum model, eV": -0.48}], "the_same_atoms_in_the_clean_stack": [{"atom": "N111", "place": "in the electrode's outer plane at interface 1", "bonds_angstrom": {"Ti93": 2.055, "Ti129": 2.078, "Ti116": 2.116, "Ti123": 2.124, "Ti130": 2.165}, "bader_charge": -1.66, "N 1s shift, eV": {"r²SCAN": -0.97, "LAK": -1.0, "PBEsol": -0.92}, "parts_of_PBEsol's_shift_eV": {"initial_state": -0.83, "final_state": -0.09}, "N 1s binding energy from the Fermi level, eV": {"r²SCAN": 396.32, "LAK": 396.24, "PBEsol": 396.58}}, {"atom": "O242", "place": "1.9 Å into the amorphous Al₂O₃ from the electrode's outer plane at interface 1", "bonds_angstrom": {"Ti123": 1.695, "Al139": 1.838}, "bond_angles_degrees": [172], "bader_charge": -1.18, "O 1s shift, eV": {"r²SCAN": -1.41, "LAK": -1.44, "PBEsol": -1.32}, "parts_of_PBEsol's_shift_eV": {"initial_state": 0.13, "final_state": -1.45}, "O 1s binding energy from the Fermi level, eV": {"r²SCAN": 529.34, "LAK": 529.35, "PBEsol": 529.5}, "its_gain_of_electrons_with_the_hole_in_r²SCAN": -0.01}], "with_the_defect": [{"place": "2.0 Å into the amorphous Al₂O₃ from the electrode's outer plane at interface 1", "new_bonds_angstrom": {"N120–Al313": 2.04, "Ti130–O242": 1.86, "O149–Al313": 1.97, "Al159–O216": 2.11, "Al177–O198": 1.85, "O185–Al313": 1.85, "O193–Al294": 1.82, "O198–Al264": 2.1, "O233–Al313": 1.93, "O242–Al313": 2.02, "Al253–O282": 2.07, "Al257–O310": 2.12, "Al280–O297": 2.19, "O290–Al294": 1.92, "O305–Al313": 1.84}, "broken_bonds_angstrom": {"N103–Ti130": 3.45, "N115–Ti130": 3.56, "N127–Ti130": 3.57, "O149–Al294": 3.42, "Al165–O198": 4.28, "Al175–O233": 2.53, "O185–Al294": 3.95, "O193–Al238": 2.78, "Al224–O290": 3.18, "Al235–O278": 2.8}, "atoms_with_a_hole": [{"atom": "Al313", "which": "added", "place": "2.0 Å into the amorphous Al₂O₃ from the electrode's outer plane at interface 1", "bonds_angstrom": {"O305": 1.839, "O185": 1.849, "O233": 1.926, "O149": 1.966, "O242": 2.017, "N120": 2.044}, "bader_charge": 2.59, "Al 2p shift, eV": {"r²SCAN": 0.02, "LAK": 0.07, "PBEsol": -0.07}, "parts_of_PBEsol's_shift_eV": {"initial_state": 0.38, "final_state": -0.45}, "its_gain_of_electrons_with_the_hole_in_r²SCAN": 0.0}, {"atom": "N111", "which": "4.7 Å from the defect's centre", "place": "in the electrode's outer plane at interface 1", "bonds_angstrom": {"Ti130": 1.955, "Ti116": 2.028, "Ti129": 2.035, "Ti93": 2.048}, "bader_charge": -1.6, "N 1s shift, eV": {"r²SCAN": -1.25, "LAK": -1.28, "PBEsol": -1.25}, "parts_of_PBEsol's_shift_eV": {"initial_state": -1.26, "final_state": 0.01}, "N 1s binding energy from the Fermi level, eV": {"r²SCAN": 396.04, "LAK": 395.96, "PBEsol": 396.25}, "change_eV": {"LAK": -0.28, "PBEsol": -0.33}, "parts_of_PBEsol's_change_eV": {"final_state": 0.1}}, {"atom": "O242", "which": "bonded to the added Al", "place": "2.0 Å into the amorphous Al₂O₃ from the electrode's outer plane at interface 1", "bonds_angstrom": {"Al139": 1.825, "Ti130": 1.863, "Al313": 2.017}, "bond_angles_degrees": [103, 119, 128], "bader_charge": -1.47, "parts_of_PBEsol's_shift_eV": {"initial_state": 0.39, "final_state": -0.83}, "its_gain_of_electrons_with_the_hole_in_r²SCAN": 0.0, "parts_of_PBEsol's_change_eV": {"final_state": 0.62}}], "near_atoms_angstrom": {"Al313": [0.0, 0.0, 0.0], "O305": [0.13, 1.81], "O185": [0.33, -1.82, 0.0], "O233": [-0.34, 1.89, -0.08], "O149": [-1.95, -0.25, -0.03], "O242": [2.0, 0.28, 0.04], "N120": [-0.13, -0.03, -2.04], "Al212": [-0.2, 2.19, 1.74], "Ti110": [0.32, -2.11, -1.92], "Ti124": [-0.35, 2.06, -1.98], "Ti128": [-2.15, -1.94], "Al139": [2.34, 0.45, 1.83], "Al135": [1.42, -2.51, 1.23], "Al294": [-0.94, 0.09, 3.23], "Al165": [-3.3, 0.16], "O207": [1.6, 2.46, 1.87], "Ti130": [3.29, -0.5, -1.05], "N111": [4.17, 0.91, -2.07]}, "PBEsol's initial-state changes of the near atoms' lines, with no hole, eV": {"O185 1s": -0.3, "O149 1s": 0.07, "N120 1s": -0.3, "Ti128 2p": 0.02, "Al139 2p": 0.8, "Ti130 2p": -0.01}}], "agreement_of_the_functionals_on_the_changes": {"margin": 0.1, "all methods": {"on_each_atom's_sign": {"agree": 2, "disagree": 0}, "on_each_pair's_order": {"agree": 1, "disagree": 0}}, "LAK against r²SCAN": {"on_each_atom's_sign": {"agree": 2, "disagree": 0}, "on_each_pair's_order": {"agree": 1, "disagree": 0}, "mean_difference": 0.025, "mean_absolute_difference_as_percent_of_the_mean_size": 3.9, "mean_absolute_difference_in_changes_between_atoms_as_percent_of_their_mean_size": 2.4}, "PBEsol against r²SCAN": {"on_each_atom's_sign": {"agree": 2, "disagree": 0}, "on_each_pair's_order": {"agree": 1, "disagree": 0}, "mean_difference": -0.07, "mean_absolute_difference_as_percent_of_the_mean_size": 11.0, "mean_absolute_difference_in_changes_between_atoms_as_percent_of_their_mean_size": 4.7}}, "median minutes for one hole on 32 CPUs, with each functional starting from the last one's orbitals": {"PBEsol": 10.2, "r²SCAN": 7.4, "LAK": 4.9}, "run_times": ["single points of the ground state in VASP, in PBEsol, then r²SCAN, then LAK, 2 runs (312 atoms): 1,322 to 2,299 s each on 32 vCPUs (AMD EPYC).", "single points with a core hole in VASP, in PBEsol, then r²SCAN, then LAK, 12 runs (312 atoms): 817 to 2,001 s each on 32 vCPUs (AMD EPYC, Intel Xeon)."]}